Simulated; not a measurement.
{"formula": "WO2", "space_group": "Fm-3m", "property": "band gap and magnetic moments under pressure", "method": {"name": "r²SCAN+U (U = 3 eV on W), from cells of slightly less and more volume with the shape and atoms relaxed, at 0 K", "program": "dft", "known_error": "In our tests of r²SCAN on nine mostly stiff crystals without moments, the gap's dE/d ln V was on average 1.0 eV from the measured one and its dE/dP 7 meV per GPa, though a soft crystal's error per GPa can be many times that, and those tests say nothing of a magnet's slopes."}, "notes": ["The slopes leave out spin–orbit coupling, which can change them.", "The remaining notes are on the crystal's structure and ground state.", "The gap in r²SCAN+U may be too narrow, but a U on Mo or W can also open a gap in a crystal that is really a metal.", "The magnetic orders were compared without spin–orbit coupling, which is strong on W, and can change which is lowest.", "r²SCAN+U can choose the wrong magnetic order, or give one to a crystal that really has none."], "caution": "The crystal's structure or ground state is in some doubt; see the notes after the results.", "structure": {"cell": {"a": 4.956}, "sites": [["W", "4a", 0, 0, 0], ["O", "8c", 0.25, 0.25, 0.25]], "relaxed_in": "r²SCAN+U (U = 3 eV on W)", "starting_structure": "a calculated one from the Alexandria database"}, "values": {"gap_slope_with_pressure_meV_per_GPa": -9.6, "gap_slope_with_log_volume_eV": 2.93, "least_direct_gap_slope_with_log_volume_eV": -3.61, "log_moment_slope_with_log_volume": 0.11, "hydrostatic_bulk_modulus_GPa": 306}, "ground_state": {"method": "r²SCAN+U", "program": "dft", "energy_above_hull_meV_per_atom": 0, "band_gap_eV": 3.29, "band_gap_with_spin_orbit_eV": 3.25, "magnetic_order": "ferromagnetic"}, "notes_on_the_results": {"notes": ["With 2% less and more volume (steps of 0.02 in ln V), and the shape and atoms relaxed, in the same magnetic order, the pressure changes by +6.39 and −5.86 GPa, which is a bulk modulus of 306 GPa.", "The r²SCAN+U gap changes by −59 meV when squeezed and by +58 meV when stretched, so dE/d ln V is 2.93 eV and dE/dP is −9.6 meV per GPa.", "The least direct gap changes by +73 meV when squeezed and by −71 meV when stretched, so its dE/d ln V is −3.61 eV and its dE/dP is 11.8 meV per GPa.", "The integral of the spin density's size, which is 0.68 μB per atom, changes by −0.19% when squeezed and by +0.25% when stretched, so d ln m/d ln V is 0.11. The net moment doesn't change.", "The remaining notes are on the crystal's structure and ground state.", "One compound that might be among its lowest competing phases, W₈O₂₁ (from the Materials Project, space group Pbam, with 116 atoms in its primitive cell), went uncalculated, so the energy above the hull may be too low.", "The lowest calculated mixture of competing phases rests on the fitted energy of W, with which that metal's compounds are usually off by 0.1 eV for each of its atoms, and seldom by over 0.3. Alloys and other metal-rich compounds of W are left out in r²SCAN+U, and one of them might lower the mixture."]}, "run_times": {"this_property": ["r²SCAN+U relaxation in a fixed cell, 3 runs (3 atoms, 11×11×11 k-mesh, spin-polarised, 1 step): 7 to 8 s each on 4 vCPUs (AMD EPYC), summing to 22 s.", "r²SCAN+U single point with band energies, 3 runs (3 atoms, 11×11×11 k-mesh, spin-polarised): from 6 s (bands at 33 k-points) to 7 s (bands at 50 k-points) on 4 vCPUs (AMD EPYC), summing to 19 s.", "Together these used 2.7 vCPU-minutes."]}}